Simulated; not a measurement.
{"formula": "BaMgPt", "space_group": "Pnma", "property": "electric field gradients and quadrupole couplings", "method": {"name": "r²SCAN", "program": "dft", "known_error": "These runs use's own PAW data, which differ from the ground state's."}, "notes": ["The gradients are for atoms at rest. Vzz is the tensor's principal value of largest size. A coupling is the size of eQVzz/h, for the isotope's tabulated quadrupole moment Q (Stone, IAEA, INDC(NDS)-0833, 2021).", "Spin–orbit coupling is left out, which can move the gradients at and beside Pt. In our tests it moved some heavy elements' by next to nothing, and Bi's in Bi₂Se₃ by over half.", "We haven't compared a gradient at Pt with measurement, so the known error doesn't cover it."], "caution": "Some of these results are doubtful; see the notes after them.", "structure": {"cell": {"a": 7.826, "b": 4.483, "c": 9.167}, "sites": [["Ba", "4c", 0.0306, 0.25, 0.1782], ["Mg", "4c", 0.1275, 0.25, 0.5507], ["Pt", "4c", 0.2874, 0.25, 0.8927]], "relaxed_in": "r²SCAN", "starting_structure": "a calculated one from the Open Quantum Materials Database"}, "values": {"sites": {"Ba": {"Vzz_1e21_V_per_m2": 4.66, "asymmetry": 0.31, "isotope": "137Ba", "quadrupole_coupling_size_MHz": 26.6, "highest_NQR_line_MHz": 13.5}, "Mg": {"Vzz_1e21_V_per_m2": 0.92, "asymmetry": 0.14, "isotope": "25Mg", "quadrupole_coupling_size_MHz": 4.43, "highest_NQR_line_MHz": 1.32}, "Pt": {"Vzz_1e21_V_per_m2": 14.0, "asymmetry": 0.98}}}, "ground_state": {"method": "r²SCAN", "program": "dft", "energy_above_hull_meV_per_atom": 29, "magnetic_order": "none"}, "notes_on_the_results": {"notes": ["By Löwdin's projections in the DFT code, Pt's d orbitals hold 9.35 electrons, and dxy + dx²−y² − (dxz + dyz)/2 − dz² is +0.02, with z along the axis of Vzz. These counts move charge from anions to cations, so they compare only between sites with like neighbours, and to about 0.03 electron. A positive imbalance makes Vzz more positive, but uneven p orbitals, which aren't counted, often outweigh it.", "The gradient at Pt is what is left of large parts that cancel.", "At Ba and Mg, a coarser mesh of k-points may change the gradient by up to a quarter, or by 0.04 × 10²¹ V/m² where it is small.", "Where the asymmetry is near 1, Vzz's sign and axis say little.", "The remaining notes are on the crystal's structure and ground state.", "The crystal lies 29 meV per atom above another structure of this formula, one from OQMD in space group P4/nmm."]}, "run_times": {"this_property": ["r²SCAN single point with electric field gradients (12 atoms, 588 k-points): 64 s on 4 vCPUs (Intel Xeon).", "r²SCAN single point with electric field gradients on a coarser k-mesh as a check (12 atoms, 280 k-points): 20 s on 4 vCPUs (Intel Xeon).", "r²SCAN single point (12 atoms, 280 k-points): 14 s on 16 vCPUs (AMD EPYC).", "Together these used 9.3 vCPU-minutes."]}}